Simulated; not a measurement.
{"formula": "GaNb4S8", "space_group": "F-43m", "property": "relaxed structure and ground state", "method": {"name": "MS2", "program": "VASP 6.6.1", "in_general": "The crystal is relaxed with density functional theory in VASP, a plane-wave PAW code, using MS2, a meta-GGA functional, with spin. DFT starts from a learned potential's guess (PET-MAD or PET-OMat) where that lies near the starting structure, and from the starting structure too where the guess goes far. A few collinear magnetic orders are tried wherever a moment survives, and the relaxation keeps the starting symmetry unless such an order lowers it. All this is at 0 K, for perfectly ordered crystals, without zero-point energy, spin–orbit coupling, a Hubbard U or long-range dispersion forces. VASP gives the energies, forces and stresses, and our own optimiser moves the atoms and the cell, with the stress corrected for the finite cutoff. In our tests, runs on one structure settled in states up to 0.17 eV per atom apart, and volumes were up to 8% too small."}, "structure": {"cell": {"a": 10.009}, "sites": [["Ga", "4a", 0, 0, 0], ["Nb", "16e", 0.3951, 0.3951, 0.3951], ["S", "16e", 0.1329, 0.1329, 0.1329], ["S", "16e", 0.6326, 0.6326, 0.6326]], "relaxed_in": "MS2", "starting_structure": "a measured one from the Crystallography Open Database", "before_relaxation": {"space_group": "F-43m", "cell": {"a": 9.985}, "sites": [["Ga", "4a", 0, 0, 0], ["Nb", "16e", 0.3946, 0.3946, 0.3946], ["S", "16e", 0.1329, 0.1329, 0.1329], ["S", "16e", 0.6328, 0.6328, 0.6328]]}}, "values": {"volume_Å3_per_atom": 19.28, "density_g_per_cm3": 4.62, "formation_energy_eV_per_atom": -1.096, "band_gap_eV": 0.0, "magnetic_order": "none"}, "measured": ["Measured at 293 K: a = 9.985 Å (Pocha et al., Journal of the American Chemical Society, 2005; COD 4100183). The relaxed volume is 0.7% larger. In the measured cell, the relaxed fractional coordinates put every atom within 0.01 Å of its measured place."], "notes_on_the_results": {"notes": ["Relaxed GaNb₄S₈: space group F-43m, 13 atoms in the primitive cell, 19.28 Å³ per atom, 4.62 g/cm³", "Neighbours: Ga has 4 S at 2.30 Å [GaS₄ tetrahedron]. Nb has 6 S (3 at 2.41 and 3 at 2.65 Å) and 3 Nb at 2.97 Å [NbS₆ octahedron, uneven bonds, angles 77 to 102°]. S1 has 1 Ga at 2.30 Å and 3 Nb at 2.65 Å. S2 has 3 Nb at 2.41 Å.", "Formation energy: −1.096 eV per atom, from α-Ga (space group Cmce), bcc Nb (space group Im-3m) and orthorhombic S₈ (space group Fddd).", "Magnetism: no moments. No lower state came from starting with parallel spins.", "Band gap (MS2): none, so it is a metal. The density of states at the Fermi level, averaged over about 0.1 eV, is 0.50 per eV per atom."]}, "run_times": {"this_calculation": ["VASP, MS2 single point, 4 runs (13 atoms): from 3.2 min (5×5×5 k-mesh, light settings) to 6.2 min (5×5×5 k-mesh, spin-polarised, light settings) on 4 vCPUs (AMD EPYC), summing to 19 min.", "The learned potential PET-OMat, finite-difference Hessian to precondition DFT's relaxation (13 atoms): 9 s on 4 vCPUs (Intel Xeon).", "VASP, MS2 relaxation (13 atoms, 5×5×5 k-mesh, 3 steps): 5.6 min on 16 vCPUs (Intel Xeon).", "VASP, MS2 single point with band energies (13 atoms, 6×6×6 k-mesh, bands at 32 k-points): 4.2 min on 16 vCPUs (AMD EPYC).", "Together these used 3.9 vCPU-hours."]}}